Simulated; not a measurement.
{"formula": "LaAu2Zn3", "space_group": "P6/mmm", "property": "optical response and colour of a metal", "method": {"name": "r²SCAN", "program": "dft", "known_error": "In our tests on 21 metals, its reflectance near 633 nm missed the measured one by 4 percentage points in the median, but by 19 to 28 in copper, TiN and AuAl₂, and in an earlier test by 38 in VN."}, "notes": ["The spectrum is that of independent particles, without local fields or spin–orbit coupling. The free electrons' damping isn't calculated, but taken as 0.1 eV. The transitions between bands are smeared by 0.1 eV, and their lifetimes, which would smooth peaks and dips, are left out.", "A reflectance is a flat surface's at normal incidence, and the colour is that of its mirror reflection in daylight. They and ε are means over polarisations. The film is free-standing and has that mean ε, and the sunlight is AM1.5G. The sphere is far smaller than the wavelength, and a value for a range is a mean over photon energy.", "r²SCAN puts the filled d bands of Au too high, so any transitions from them begin too low, in a true metal by some tenths of an eV. r²SCAN misplaces the f levels of La, so the transitions from or to them are unreliable.", "The lowest plasmon is taken as the first energy at which ε₁ rises through zero with an ε₂ under 2, or under 5 if that zero is sharp. The strongest peak of energy loss can lie far higher. Over 8 eV ε₁ often grazes zero, so the plasmon can be many eV wide, and another zero could have counted. Its energy hasn't been tested against measurement."], "values": {"unscreened_plasma_energy_of_free_electrons_eV": 5.4, "least_unscreened_plasma_energy_over_polarisations_eV": 5.04, "polarisation_of_plasmon_and_onset": "along c", "lowest_plasmon_eV": 8.47, "interband_onset_eV": null, "reflectance_percent": {"450 nm": 51, "550 nm": 67, "633 nm": 67, "650 nm": 68}, "permittivity_at_633_nm": {"ε1": -11, "ε2": 15}, "interband_ε2": {"0.5 eV": 78, "0.75 eV": 52, "1 eV": 33, "1.25 eV": 24, "1.5 eV": 21, "2 eV": 14, "3 eV": 6.7, "5 eV": 7.7}, "plasmonic_quality_−ε1/ε2_at_633_nm": 0.76, "colour_CIELAB": {"L*": 84, "a*": -5, "b*": 12, "C*": 13}, "sunlight_absorbed_by_an_opaque_piece_percent": 33, "daylight_through_a_10_nm_film_percent": 31, "width_of_hyperbolic_range_eV": 0.0, "absorption_of_a_small_sphere_in_water_um2_per_um3": {"400 to 700 nm": 26, "700 to 1350 nm": 4.5}, "mean_interband_ε2_from_800_to_2500_nm": 39}, "structure": {"cell": {"a": 5.478, "c": 4.424}, "sites": [["La", "1a", 0, 0, 0], ["Au", "2c", "1/3", "2/3", 0], ["Zn", "3g", 0.5, 0, 0.5]], "relaxed_in": "r²SCAN", "starting_structure": "a calculated one from the Open Quantum Materials Database"}, "ground_state": {"method": "r²SCAN", "program": "dft", "energy_above_hull_meV_per_atom": 5, "magnetic_order": "none"}, "notes_on_the_results": {"notes": ["The free electrons' plasma energy is 5.40 eV (5.0 across c and 6.1 along c). The plasmon is given for light polarised along c, where the crystal conducts best. That polarisation's ε₁ first rises through zero at 3.27 eV, but with an ε₂ of 5.6 that is too damped to count as a plasmon. The lowest zero that is sharp, or has little loss, is the plasmon at 8.47 eV.", "Up to 8 eV, the mean ε₂ of the transitions between bands has a local peak of 9.5 at 3.8 eV. For light polarised along c, the ε₂ of the transitions between bands is already over 1 at 0.3 eV, the lowest energy that is looked at, so no onset is given. A clear window, in which it stays under 1 just above the plasmon, is looked for only where the plasmon lies under 5 eV.", "At 633 nm, by axis, ε is −8.8 + 15i across c and −17 + 15i along c. Depending on the polarisation, it reflects 63% across c and 75% along c, a contrast of 11 points by the unrounded values.", "Between 0.5 and 5 eV, a small sphere of it in water absorbs with its most prominent peak at 2.99 eV, where its cross-section for each volume is 44 μm² per μm³ and ε is −3.3 + 5.5i for the polarisation that absorbs most. By 5 eV that cross-section has risen further, to 71. The sphere's plasmon needs ε₁ near −3.5 and a small ε₂.", "From 3.37 eV to 3.93 eV, ε₁ is negative for one polarisation and positive for another, and that is the widest of several such stretches. But to count as hyperbolic it has to be larger in size than ε₂ in both, and no such range is 0.05 eV wide. Within that stretch it comes nearest at 3.64 eV, where ε is −0.97 + 9.5i across c and 2.2 + 8.6i along c."]}, "run_times": {"this_property": ["r²SCAN single point with independent-particle optics (6 atoms, 640 k-points, 90 bands, k·p interpolation between the k-points): 43 s on 4 vCPUs (AMD EPYC)."]}}